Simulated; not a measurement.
{"formula": "Sr2PdTeO6", "space_group": "C2/m", "property": "spin–orbit splittings at the band edges", "method": {"name": "r²SCAN with spin–orbit coupling", "program": "dft", "known_error": "In our tests on 11 semiconductors with no atom heavier than tellurium, r²SCAN's split-off energies were typically 5% under the measured ones (in Carrier and Wei, arXiv:cond-mat/0403409), while its gaps are usually too narrow, and its spin splittings have had only one test against measurement (Sakano et al., arXiv:1205.3005)."}, "notes": ["The bands, and so the gap, were made self-consistent with spin–orbit coupling, with no atom moved.", "The crystal has an inversion, which with time reversal keeps every level twofold, so no band's spins are split.", "Coordinates of k are in the reciprocal axes of the conventional cell.", "The remaining notes are on the crystal's structure and ground state.", "In our tests on compounds of Rh, Ir, Pd, Pt or Au with oxygen or a halogen, the gap in r²SCAN was typically 30 to 50% narrower than HSE06's, which may itself be too wide."], "values": {"r²SCAN_gap_without_the_coupling_eV": 1.74, "r²SCAN_gap_with_the_coupling_eV": 1.74, "valence_top_at": "near k = (0, 0.53, 0.5)", "conduction_bottom_at": "near k = (0, 0.5, 0.5)", "valence_spin_splitting_meV": 0, "valence_spin_splitting_coefficient_α_eV_Å": 0, "conduction_spin_splitting_meV": 0, "conduction_spin_splitting_coefficient_α_eV_Å": 0}, "structure": {"cell": {"a": 10.762, "b": 5.406, "c": 5.052, "beta": 109.76}, "sites": [["Sr", "4i", 0.2309, 0, 0.7158], ["Pd", "2a", 0, 0, 0], ["Te", "2d", 0, 0.5, 0.5], ["O", "4i", 0.3263, 0, 0.2307], ["O", "8j", 0.0715, 0.2494, 0.3115]], "relaxed_in": "r²SCAN", "starting_structure": "a calculated one from the Alexandria database"}, "ground_state": {"method": "r²SCAN", "program": "dft", "energy_above_hull_meV_per_atom": 14, "magnetic_order": "none"}, "notes_on_the_results": {"notes": ["Without the coupling, neither edge is a threefold level that lies clear of the other bands, so no split-off energy is given."]}, "run_times": {"this_property": ["r²SCAN+SOC single point with band energies (10 atoms, 72 k-points, with a search for the band edges over many further k-points): 15 s on 16 vCPUs (AMD EPYC)."]}}